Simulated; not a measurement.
{"formula": "RuRh2Pt", "space_group": "I-4m2", "property": "electric field gradients and quadrupole couplings", "method": {"name": "r²SCAN", "program": "dft", "known_error": "These runs use's own PAW data, which differ from the ground state's."}, "notes": ["The gradients are for atoms at rest. Vzz is the tensor's principal value of largest size. A coupling is the size of eQVzz/h, for the isotope's tabulated quadrupole moment Q (Stone, IAEA, INDC(NDS)-0833, 2021). A site's number counts its element's sites in the structure's order.", "Spin–orbit coupling is left out, which can move the gradients at and beside Pt. In our tests it moved some heavy elements' by next to nothing, and Bi's in Bi₂Se₃ by over half.", "We haven't compared a gradient at Pt with measurement, so the known error doesn't cover it."], "caution": "Some of these results are doubtful; see the notes after them.", "values": {"sites": {"Ru": {"Vzz_1e21_V_per_m2": -0.47, "asymmetry": 0.0, "isotope": "101Ru", "quadrupole_coupling_size_MHz": 5.22, "highest_NQR_line_MHz": 1.57}, "Rh1": {"Vzz_1e21_V_per_m2": -0.98, "asymmetry": 0.0}, "Rh2": {"Vzz_1e21_V_per_m2": -0.27, "asymmetry": 0.0}, "Pt": {"Vzz_1e21_V_per_m2": -1.32, "asymmetry": 0.0, "Vzz_axis": "along c"}}}, "structure": {"cell": {"a": 3.817, "c": 7.7}, "sites": [["Ru", "2a", 0, 0, 0], ["Rh", "2b", 0, 0, 0.5], ["Rh", "2c", 0, 0.5, 0.25], ["Pt", "2d", 0, 0.5, 0.75]], "relaxed_in": "r²SCAN", "starting_structure": "a calculated one from the Alexandria database"}, "ground_state": {"method": "r²SCAN", "program": "dft", "energy_above_hull_meV_per_atom": 48, "magnetic_order": "none"}, "notes_on_the_results": {"notes": ["By Löwdin's projections in the DFT code, Pt's d orbitals hold 8.79 electrons, and dxy + dx²−y² − (dxz + dyz)/2 − dz² is 0.00, with z along the axis of Vzz. These counts move charge from anions to cations, so they compare only between sites with like neighbours, and to about 0.03 electron. A positive imbalance makes Vzz more positive, but uneven p orbitals, which aren't counted, often outweigh it.", "The gradient at Pt is what is left of large parts that cancel.", "At Ru, Rh1 and Rh2, a coarser mesh of k-points may change the gradient by up to a quarter, or by 0.04 × 10²¹ V/m² where it is small.", "The remaining notes are on the crystal's structure and ground state.", "The crystal lies 48 meV per atom above another structure of this formula, one from our own calculations in space group P4/mmm."]}, "run_times": {"this_property": ["r²SCAN single point with electric field gradients (4 atoms, 18,000 k-points): 67 s on 4 vCPUs (Intel Xeon).", "r²SCAN single point with electric field gradients on a coarser k-mesh as a check (4 atoms, 6,615 k-points): 88 s on 4 vCPUs (Intel Xeon).", "r²SCAN single point (4 atoms, 3,888 k-points): 33 s on 4 vCPUs (AMD EPYC).", "Together these used 13 vCPU-minutes."]}}